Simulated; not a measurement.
{"formula": "Sc2TaCo2", "space_group": "Immm", "property": "magnetic moments under pressure", "method": {"name": "r²SCAN, from cells of slightly less and more volume with the shape and atoms relaxed, at 0 K", "program": "dft", "known_error": "In our tests of r²SCAN on three strongly magnetic metals, the net moment's fall with pressure was within 12% of the measured one in two of them, but three times too small in YFe₂, and in 29 crystals whose d ln m/d ln V was 1 or more, another meta-GGA found no magnetic order in half, and typically differed by a factor of two in the rest."}, "notes": ["The values leave out spin–orbit coupling.", "The remaining notes are on the crystal's structure and ground state.", "r²SCAN puts the magnetic metals Cr, Fe and Co too low in energy beside many of their compounds, so one that has been made can seem unstable, most of all where that element is among its competing phases."], "caution": "Some of these results are doubtful; see the notes after them.", "structure": {"cell": {"a": 3.838, "b": 5.215, "c": 8.403}, "sites": [["Sc", "4i", 0, 0, 0.2927], ["Ta", "2b", 0, 0.5, 0.5], ["Co", "4g", 0, 0.2858, 0]], "relaxed_in": "r²SCAN", "starting_structure": "a calculated one from the Alexandria database"}, "values": {"log_moment_slope_with_log_volume": null, "hydrostatic_bulk_modulus_GPa": 115}, "ground_state": {"method": "r²SCAN", "program": "dft", "energy_above_hull_meV_per_atom": 133, "magnetic_order": "antiferromagnetic", "kind_of_order_is_decided_in_this_method": false}, "notes_on_the_results": {"notes": ["With 2% less and more volume (steps of 0.02 in ln V), and the shape and atoms relaxed, in the same magnetic order, the pressure changes by +2.36 and −2.23 GPa, which is a bulk modulus of 115 GPa. Each 1% of volume changes a by 0.25%, b by 0.23% and c by 0.52%.", "The integral of the spin density's size, which is 0.25 μB per atom, changes by −54.99% when squeezed and by +32.44% when stretched. Those make no single slope, as where the spin state changes. The squeezed side alone gives a d ln m/d ln V of 27.49 and the stretched side 16.22, and neither counts as a result.", "The remaining notes are on the crystal's structure and ground state.", "The magnetic order is undecided, since the lowest states are too close to rank with confidence. DFT often gives a metal weak moments that the real one lacks, so this one's may not be real."]}, "run_times": {"this_property": ["r²SCAN relaxation in a fixed cell, 11 runs (10 atoms, 540 k-points, spin-polarised): from 57 s (1 step) to 2.7 min (2 steps) on 16 vCPUs (Intel Xeon), summing to 19 min."]}}